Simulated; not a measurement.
{"what": "Modifying a surface, as before an etch: added Cl, on Si(111), with one Cl on each top Si atom", "coverage": "6 Cl atoms in the cell, which is 5.2 per nm², or 2/3 for each (1×1) cell of the unreconstructed face", "series": "The coverage changes, through 2, 4, 6, 8 and 12 in the cell.", "method": "Plane-wave PAW DFT in our DFT code, with a smooth cutoff centred on 570 eV, a Γ-centred 3×3 mesh, a dipole correction, and Gaussian smearing of 0.02 eV, extrapolated to zero. Slabs and gases were relaxed in r²SCAN+rVV10. RPBE, rev-vdW-DF2 and HSE06 are single points on the r²SCAN+rVV10 structures and lattice, and of those only rev-vdW-DF2 has dispersion. The cell keeps the untreated lattice, so a modified layer can be strained. Energies have no zero-point, thermal or spin–orbit terms, and none is a barrier. Each slab's energy had a search for lower electronic states, spin-polarised ones included (a lighter one in HSE06). Each gas is the lowest of a few shapes, in each functional's own lowest spin, which needn't be the measured ground state.", "starting_surface": "Cl₉H₉Si₅₄, over 115.2 Å². The slab was cut from the bulk crystal, with 3 bilayers and an H-capped back. The lowest bilayer and its H are held.", "search": "Basin hopping with short anneals, on the learned potentials PET-MAD-XS and PET-MAD-S (1.6), which have no spin, tried 7,477 structures, with the added atoms on the surface, in its bonds and beneath it. From the lowest, 200 more were tried on another learned potential. The lowest structures on like materials and at a neighbouring coverage (after a further search) were also tried here, first on a learned potential. The structure shown was missed by this coverage's own search, and made from the lowest on a material with other elements of the same groups. The surface's own atoms could move, but none was added or lost. A structure didn't count if a molecule had come off, if two like added atoms had bonded, if one lay among the held atoms, or if it stood over 6 Å above the starting top. DFT calculated 21 of them and relaxed 4, with PET-MAD-S choosing the optimiser's steps. The lowest in this cell needn't be the real surface's form, nor one that it can reach.", "known_errors": "This kind's check against measurements passed for structures, and missed for energies and levels. In r²SCAN+rVV10, 25 bond lengths of adatoms on metals, Si and Ge were off by a mean 1.3% (0.03 Å), and the commonest site was right in all 30 layers, though for I on Ni(100) the lowest structure was a rebuilt one, and not the measured overlayer. It overbound H, O, Cl and I on metals by a mean 12% of the bond to the free atom (0.41 eV in 14 cases, against a mark of 8%), and by 28% in the four with a halogen. On those 14, rev-vdW-DF2 erred by 12% and RPBE by 5%. They take the lowest calculated coverage, which can be below the measured one. In r²SCAN+rVV10, eight changes of a work function, ionisation energy or electron affinity were off by a mean 38% (0.51 eV, against a mark of 25%), and 11 of 12 measured signs were right. The largest error was 87% (2.6 eV), for O on diamond, where the search found a rebuilt layer that the real surface needn't have. No binding energy was checked on a semiconductor. Against nine measured enthalpies of reactions among main-group gases, the bare electronic energies were off by a mean 2% (0.16 eV) in r²SCAN+rVV10, 8% in RPBE, 5% in rev-vdW-DF2 and 2% in HSE06. Against four of tungsten's fluorides, which also lack spin–orbit coupling, r²SCAN+rVV10 overbound by a mean 7% (0.9 eV). Removal energies haven't been checked against measurements, and aren't etch rates. They can jump by several eV between coverages, with how well the hole heals. Of about 1,600 whose remaining atoms another calculation also reached, a fifth were over 10% lower with the rest in its lowest known form. RPBE's removal energies can be far below the others'. In one test each on Si, TiN and HfO₂, relaxing the slabs in RPBE at its own volume raised them by 1, 5 and 19% (up to 0.65 eV), which closed under a fifth of that difference. A second search, twice as hard and from another seed, ended over 0.05 eV a cell above or below the first in 3 of 78 plain overlayers, and in 33 of 76 rebuilt layers. Those 33 differed by a median 3% of the mean reaction energy (0.04 eV), and four by over 10%. On the same structures and one k-point, VASP differed from our DFT code by a mean 0.7% in both 173 reaction energies (0.01 eV) and 100 removal energies (0.03 eV). Lower structures can still have been missed. A rebuilt layer's shift of levels depends on the structure that its search ended in, which all the methods share. In 76 such layers a second search moved it by a mean 22% (0.24 eV) in r²SCAN+rVV10, and by up to 2 eV, with a change of sign. It moved 78 plain overlayers' shifts by a mean 4%, and seven of those by 0.05 to 0.5 eV.", "lowest_structure_in_r²SCAN+rVV10": "Back bonds broken in the cell: 18. Added atoms that lie beneath a neighbour: 0. Atoms other than H, N, O, S and halogens that lie over 1.2 Å from the starting places that they best match: 9 Si (up to 4.6 Å; 6 lifted by over 1.5 Å, and at most 3.4). With so many moved, another matching of the atoms could give far fewer broken and new bonds. New bonds among the surface's own atoms: 15 Si–Si.", "reaction_energies_eV (negative is downhill)": [{"reaction": "1/2 Cl₂(g) → Cl(surface)", "mean_from_the_starting_surface": {"r²SCAN+rVV10": -1.27, "RPBE": -0.98, "rev-vdW-DF2": -1.17, "HSE06": -1.1}, "methods_on_its_sign": "they agree", "mean_from_4_to_6_in_the_cell": {"r²SCAN+rVV10": -2.17, "RPBE": -2.05, "rev-vdW-DF2": -1.94, "HSE06": -2.17}}, {"reaction": "Cl(g) → Cl(surface)", "mean_from_the_starting_surface": {"r²SCAN+rVV10": -2.58, "RPBE": -2.28, "rev-vdW-DF2": -2.58, "HSE06": -2.4}, "methods_on_its_sign": "they agree"}, {"reaction": "HCl(g) → Cl(surface) + 1/2 H₂(g)", "mean_from_the_starting_surface": {"r²SCAN+rVV10": -0.31, "RPBE": -0.08, "rev-vdW-DF2": -0.31, "HSE06": -0.12}, "methods_on_its_sign": "they agree"}], "taking_off_an_atom": {"about": "The energy to take one atom of the surface into the gas, alone or with ligands from within 5 Å. PET-MAD-S ranked up to 12 unlike atoms that have enough within that reach, mostly with only their own and the nearest others, and DFT relaxed what the easiest of those left behind. That had no further search, so each value is an upper bound on its reaction's energy in this cell. A lone atom was taken from a modified site. Bonds and moves are net changes, since a like atom can drop into the hole. Only these products were tried.", "from_this_surface": [{"leaves_as": "SiCl₂(g)", "its_unpaired_electrons_in_r²SCAN+rVV10": 0, "energy_eV": {"r²SCAN+rVV10": 3.49, "RPBE": 2.02, "rev-vdW-DF2": 2.93, "HSE06": 3.0}, "methods_on_the_sign": "they agree", "bonds_cut": {"Si–Si": 2}, "its_ligands": "It had 2 of its 2 ligands already.", "atoms_tried": 2, "largest_move_of_the_rest_Å": 0.48}, {"leaves_as": "SiCl₄(g)", "its_unpaired_electrons_in_r²SCAN+rVV10": 0, "energy_eV": {"r²SCAN+rVV10": 3.5, "RPBE": 1.78, "rev-vdW-DF2": 3.08, "HSE06": 2.82}, "methods_on_the_sign": "they agree", "bonds_cut": {"Si–Cl": 2, "Si–Si": 2}, "net_bonds_gained_by_the_rest": {"Si–Cl": 1}, "its_ligands": "It had 2 of its 4 ligands, and took 2 from other atoms.", "atoms_tried": 2, "largest_move_of_the_rest_Å": 1.07, "with_the_rest_in_its_lowest_known_form": {"about": "Another calculation reached a lower structure of the remaining atoms, by taking SiCl₂ off the surface with added Cl (4 in the cell). Getting there from this one may take several hops, which weren't calculated.", "energy_eV": {"r²SCAN+rVV10": 0.84, "RPBE": 0.62, "rev-vdW-DF2": 0.73, "HSE06": 0.7}}}], "from_the_starting_surface": [{"leaves_as": "SiCl(g)", "its_unpaired_electrons_in_r²SCAN+rVV10": 1, "energy_eV": {"r²SCAN+rVV10": 6.27, "RPBE": 4.87, "rev-vdW-DF2": 5.66, "HSE06": 6.05}, "methods_on_the_sign": "they agree", "bonds_cut": {"Si–Si": 3}, "its_ligands": "It had 1 of its 1 ligand already.", "atoms_tried": 1, "largest_move_of_the_rest_Å": 0.15, "doubts": ["Some of these results are doubtful; see the notes after them."], "notes_on_the_results": {"doubts": ["It has little or no gap in r²SCAN+rVV10, and the mesh was chosen for a slab with one."]}}]}, "the_modified_layer": {"about": "All in r²SCAN+rVV10, as means over each group. For the surface's own atoms, two numbers are the values before and after the modification. Bonds are judged by distance. A back bond joins two of the starting surface's atoms, other than H and terminal groups, and counts as broken once it's 25% longer or another atom has gone into it. ICOHP (more negative for a stronger covalent bond, and not a bond energy) and the bond order ICOBI come from our DFT code's own, still provisional projection, and compare only between bonds of the same elements. Bader's charges are left out where their basins are in doubt. Löwdin's depend on the projection, and show only trends.", "added_atoms": [{"atoms": "6 Cl, bonded to 1 Si", "height_over_those_Å": 1.85, "Bader_charge_e": -0.75, "Löwdin_charge_e": -0.19, "Cl–Si": {"length_Å": 2.054, "ICOHP_eV": -7.24, "ICOBI": 0.91}}], "lowest_and_highest_added_atom_over_the_starting_top_Å": [-1.08, 3.23], "mean_distance_to_the_nearest_like_added_atom_Å": {"Cl": 3.84}, "the_surface's_atoms": [{"atoms": "3 Si, bonded to 1 Cl of the added atoms", "rise_Å": -0.08, "Bader_charge_e": [0.06, 0.76], "change_of_Löwdin_charge_e": 0.43, "back_bonds_an_atom": {"before": 4.0, "kept": 1.0, "broken": 3.0, "new": {"Si": 2.0}}, "kept_back_bonds": {"to": "Si", "length_Å": [2.355, 2.485], "ICOHP_eV": [-5.49, -4.71], "ICOBI": [0.917, 0.844]}}, {"atoms": "3 lifted Si, bonded to 1 Cl of the added atoms", "rise_Å": 3.41, "Bader_charge_e": [0.71, 1.48], "change_of_Löwdin_charge_e": 0.26, "back_bonds_an_atom": {"before": 3.0, "kept": 0.0, "broken": 3.0, "new": {"Si": 2.0}}}], "broken_back_bonds_in_the_cell": 18}, "levels_eV": {"about": "The edges are the highest filled and lowest empty levels on the mesh, from the vacuum over the top face. The whole slab's are often states of its untreated back, so the upper half's take only levels with a third or more of their weight above about the starting slab's middle, and can jump by 1 eV or more as a level crosses that share. They are a thin slab's, which may be surface states, and aren't the bulk's ionisation energy or electron affinity.", "edges": {"r²SCAN+rVV10": {"before": {"whole_slab": [-5.92, -4.73], "upper_half": [-5.92, -4.73]}, "after": {"whole_slab": [-6.1, -4.96], "upper_half": [-6.1, -4.96]}}, "HSE06": {"before": {"whole_slab": [-6.25, -4.63], "upper_half": [-6.25, -4.63]}, "after": {"whole_slab": [-6.45, -4.85], "upper_half": [-6.46, -4.85]}}}, "rise_of_the_vacuum_level_over_the_held_atoms'_potential": {"r²SCAN+rVV10": -0.02, "RPBE": 0.0, "rev-vdW-DF2": -0.01, "HSE06": -0.01}}, "other_structures": {"others_that_r²SCAN+rVV10_relaxed_to_within_0.01_to_0.2_eV_a_cell": 0, "some_with_other_sites_or_bonds (which needn't be the next lowest)": [{"r²SCAN+rVV10_energy_above_this_one_eV_a_cell": 0.72, "added_atoms": "6 Cl bonded to 1 Si. Broken bonds of the surface's own: 15. New ones: 12."}]}, "structure": {"about": "Relaxed in r²SCAN+rVV10, in Cartesian Å, and without its 45 deepest atoms.", "cell": [[11.531, 0.0, 0.0], [-5.766, 9.986, 0.0], [0.0, 0.0, 30.0]], "added": ["Cl -1.92 3.82 15.83", "Cl 5.76 3.81 15.83", "Cl 1.92 3.80 15.83", "Cl -3.84 9.33 11.52", "Cl 0.00 9.33 11.52", "Cl 3.84 9.33 11.52"], "others": ["Cl 1.92 6.67 14.16", "Cl 5.76 6.67 14.14", "Cl -1.92 6.67 14.14", "Si 1.92 4.63 13.95", "Si 5.76 4.64 13.95", "Si -1.92 4.64 13.95", "Cl 7.69 1.79 13.33", "Cl -0.01 1.79 13.33", "Cl 3.84 1.79 13.33", "Si 7.69 3.81 12.88", "Si 3.84 3.81 12.88", "Si 0.00 3.81 12.88", "Cl 1.92 6.80 10.72", "Cl 5.77 6.80 10.71", "Cl -1.92 6.80 10.71", "Si 7.69 3.83 10.50", "Si 3.84 3.83 10.50", "Si 0.00 3.83 10.50", "Si 1.92 4.98 9.73", "Si 5.77 4.98 9.73", "Si -1.92 4.98 9.73", "Si 1.92 0.29 9.69", "Si 5.77 0.29 9.69", "Si 9.61 0.29 9.69", "Si 0.00 1.67 9.56", "Si 3.84 1.67 9.56", "Si 7.69 1.67 9.56"]}, "beyond_DFT": {"method": "The RPA is exact exchange and the random-phase approximation's correlation on PBEsol's orbitals, in our DFT code, as single points without spin on the r²SCAN+rVV10 structures, and rSE adds renormalised single excitations. The slabs have one shifted k-point, or 2×2 where that needed a large correction, and 10 Å or more of vacuum, and the response a cutoff of 200 eV, with our DFT code's own corrections for the mesh and that cutoff. A 2×2 mesh moved three such energies by at most 2%, and six with large corrections by 1 to 22% (about 0.02 eV at most). 400 eV moved three on Si(100) by about 1%. These values haven't been checked against measurements.", "k_mesh": "1×1", "reaction": "1/2 Cl₂(g) → Cl(surface)", "mean_from_the_starting_surface_eV": {"RPA": -1.1, "RPA+rSE": -1.19}}, "run_times": ["r²SCAN+rVV10 relaxation of the starting surface in our DFT code, with other functionals' single points (72 atoms): 517 s on 16 vCPUs (AMD EPYC).", "r²SCAN+rVV10 relaxations of a gas in our DFT code, with other functionals' single points, 7 runs (1 to 5 atoms): 29 to 381 s each on 8 vCPUs (AMD EPYC).", "relaxations with the treatment undone, on the learned potential PET-MAD-S (1.6): 27 s on 16 vCPUs (AMD EPYC 9755).", "r²SCAN+rVV10 relaxations of the surfaces that products leave behind, in our DFT code, with other functionals' single points, 2 runs (70 to 73 atoms): 2,754 to 3,664 s each on 16 vCPUs (AMD EPYC 9755, Intel Xeon).", "HSE06 single points in our DFT code, from r²SCAN+rVV10's states, 2 runs (70 to 78 atoms): 55 to 81 s each on one H100.", "basin hopping on the learned potentials PET-MAD-XS and PET-MAD-S (1.6), 3 runs (78 atoms): 620 to 846 s each on 16 vCPUs (AMD EPYC, Intel Xeon).", "random changes to structures, with no calculation: 5 s on 4 vCPUs (Intel Xeon).", "relaxations with a learned potential, and not DFT, 3 runs (78 atoms): 1 to 26 s each on one shared H100.", "r²SCAN+rVV10 relaxations of a coverage's candidates in our DFT code, with other functionals' single points, 2 runs (78 atoms): 870 to 3,939 s each on 16 vCPUs (AMD EPYC 9755, Intel Xeon).", "the RPA on PBEsol's orbitals, in our DFT code, 3 runs (2 to 78 atoms): 15 to 45 s each on one H100."]}